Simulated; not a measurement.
{"formula": "VAt2", "space_group": "P-3m1", "property": "magnetocrystalline anisotropy and orbital moments", "method": {"name": "r²SCAN with spin–orbit coupling, in the projected form, by second variation", "program": "dft", "known_error": "On insulators with first-row d³ or high-spin d⁵ ions in our tests, it missed the measured anisotropy by up to 0.35 meV per magnetic atom. On eight of those in the DFT code, second variation missed by up to 0.13 meV, which was half of that crystal's measured value, and gave the wrong sign for one with a tiny anisotropy. r²SCAN has no unique form for spins that can tilt. On 60 random magnets with small cells, in the DFT code but with older PAW data and coarser k-meshes, the spin–orbit part in its multicollinear form, which we trust less, differed from the projected form's by a median of 21%, and had the other sign for 6. In the projected form, second variation came within 10% of self-consistent runs for 56 of the 58 of those that had both."}, "notes": ["These values belong to the calculated collinear order, which may well not be the real one, and another order would have others.", "With so heavy an element, second variation can be a third off a self-consistent result.", "The anisotropy is for 0 K, and includes the dipolar energy. We haven't tested the orbital moments against measurements.", "The remaining notes are on the crystal's structure and ground state.", "Nearly all the compounds of At from which the hull is built are copies of like elements' compounds, so a missing competing phase is likelier than usual.", "Spin–orbit coupling, left out unless a result names it, is strong in At. In our r²SCAN tests it raised four astatides' formation energies by 0.2 eV per At atom, lowered KAtF₄'s by as much, and narrowed the astatides' gaps by up to 0.9 eV.", "Without a U, the gap in r²SCAN+rVV10 of a compound with moments on an open d shell can be several times too narrow.", "With spin–orbit coupling a gap in r²SCAN+rVV10 is usually too narrow, so it needn't be nearer the real one than the gap without.", "r²SCAN+rVV10 can choose the wrong magnetic order, or give one to a crystal that really has none."], "caution": "The crystal's structure or ground state is in some doubt; see the notes after the results.", "values": {"anisotropy_constant_MJ_per_m3": 0.18, "anisotropy_energy_meV_per_magnetic_atom": 0.12, "easy_axis": "[0.50 1 −0.72]", "hard_axis": "[0.50 1 0.38]", "direction_is_clear_of_the_known_error": false, "orbital_moments_μB": {"spins along [0.50 1 −0.72]": {"V": 0.098, "At": 0.013}, "spins along a": {"V": 0.096, "At": 0.011}}}, "structure": {"cell": {"a": 4.177, "c": 6.929}, "sites": [["V", "1a", 0, 0, 0], ["At", "2d", "1/3", "2/3", 0.2427]], "relaxed_in": "r²SCAN+rVV10", "starting_structure": "a guess, made by putting other elements into another crystal's structure, with its cell estimated from like compounds, by learned potentials and a fit to DFT's volumes"}, "ground_state": {"method": "r²SCAN+rVV10", "program": "dft", "energy_above_hull_meV_per_atom": 0, "magnetic_order": "antiferromagnetic", "kind_of_order_is_decided_in_this_method": false}, "notes_on_the_results": {"notes": ["In the calculated order, spins are opposed in 1/3 of the V–V pairs at 4.18 Å. The real crystal's pattern can be another.", "Spin–orbit coupling is added to the collinear state by second variation. In r²SCAN the spin moments within atomic spheres are V ±2.72; At ±0.04 and 0.00 μB. Without spin–orbit coupling, and on a rough k-mesh, the gap is about 2.1 eV.", "The easiest direction comes out as [0.50 1 −0.72]. Spins along a cost 0.119 meV per magnetic atom more, and along [0.50 1 0.38], the hardest, 1.902. The barrier between the first two is K = 0.182 MJ/m³, to within about 0.002 from the k-points and their smearing. In our tests on insulators semilocal functionals have missed by as much as this K, so which direction is easiest is in some doubt. The order has less symmetry than the crystal, and this is for the domain whose spins are reversed by the shortest step along [110] and kept by that along a.", "In meV per magnetic atom, the energy along a less that along [0.50 1 −0.72] is made of +0.142 from spin–orbit coupling in second variation and −0.023 from the dipolar fields between the atoms (without a sample's shape). Half the change in each element's spin–orbit energy is V +0.013, At +0.099. That splits what two elements cause together equally between them, and would add up to the first part if second order were exact.", "Orbital moments are means over a site's atoms, projected on orthogonalised (Löwdin) atomic orbitals, in second variation, and positive where parallel to the atom's spin.", "The dipolar part is summed over the spin density of the run without spin–orbit coupling. It leaves out each atom's field on itself, taking an atom to be all the points that lie nearest to it.", "In its projected form, r²SCAN sees the spin density only along the direction that is being tested, so a tilt of the spins away from that direction has no exchange field.", "The finest k-mesh has 240 points, with a smearing of 0.05 eV. The directions are compared by their free energies at that smearing. The PAW data and the cutoff, of 429 eV, are the defaults of the DFT code.", "The remaining notes are on the crystal's structure and ground state.", "In its magnetic order, a distortion strains the crystal by up to 0.6% and shifts atoms by up to 0.03 Å, which is averaged out in the structure that is given."]}, "run_times": {"this_property": ["r²SCAN single point (12 atoms, 30 k-points, spin-polarised): 9 s on 8 vCPUs (Intel Xeon).", "NumPy and SciPy, dipolar sum over the spin density: 5 s on 8 vCPUs (Intel Xeon).", "r²SCAN single point with force-theorem magnetic anisotropy, continued from the converged state, 2 runs (12 atoms, 30 k-points, spin-polarised): 35 s and 1.8 min (240-point k-mesh for the non-self-consistent bands) on 8 vCPUs (Intel Xeon).", "Together these used 21 vCPU-minutes."]}}